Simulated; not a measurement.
{"formula": "Cs3Sb2Br6Cl3", "space_group": "P-3m1", "property": "Mössbauer parameters", "of": {"nucleus": "121Sb"}, "method": {"name": "r²SCAN+rVV10", "program": "dft", "known_error": "In our tests its isomer shifts missed 16 measured ones by 0.5 mm/s on average, and its quadrupole couplings missed 83 measured ones of various elements, three of them Sb's, by 10% in the median."}, "notes": ["The parameters are for atoms at rest. Velocities are for the γ ray of 37.13 keV. The coupling is eQVzz, for the ground level's tabulated quadrupole moment Q of −543 mb (Stone, IAEA, INDC(NDS)-0833, 2021).", "The isomer shift is against InSb, from the density at the nucleus by a straight line that is fitted to the measured shifts of 16 sites. In our tests that line put InSb itself at +0.47 mm/s, and not at zero. How well it ranks similar crystals hasn't been tested.", "Spin–orbit coupling is left out, which can move the gradients at and beside Sb. In our tests it moved some heavy elements' by next to nothing, and Bi's in Bi₂Se₃ by over half.", "The remaining notes are on the crystal's structure and ground state.", "The gap of a halide in r²SCAN+rVV10 is typically 25 to 35% too narrow, by our tests."], "structure": {"cell": {"a": 7.717, "c": 9.439}, "sites": [["Cs", "1a", 0, 0, 0], ["Cs", "2d", "1/3", "2/3", 0.3235], ["Sb", "2d", "1/3", "2/3", 0.8195], ["Br", "6i", 0.1668, 0.8332, 0.6648], ["Cl", "3e", 0.5, 0, 0]], "relaxed_in": "r²SCAN+rVV10", "starting_structure": "a calculated one, made by putting other elements into a structure from the Materials Project or the Crystallography Open Database and relaxing it with the learned potential PET-OMat"}, "values": {"sites": {"Sb": {"isomer_shift_mm_per_s": -9.06, "quadrupole_coupling_mm_per_s": 1.95, "Vzz_1e21_V_per_m2": -4.46, "asymmetry": 0, "Vzz_axis": "along c"}}}, "ground_state": {"method": "r²SCAN+rVV10", "program": "dft", "energy_above_hull_meV_per_atom": 0, "magnetic_order": "none"}, "notes_on_the_results": {"notes": ["By Löwdin's projections, Sb's valence shell holds 1.93 s and 2.11 p electrons, of which the p orbital along the axis of Vzz holds 0.73 electrons, and the two across it 0.69 each on average. These counts move charge from anions to cations, so they compare only between sites with like neighbours, and to about 0.03 electron. In our tests an imbalance of under 0.2 electron followed the gradient poorly. In a few test crystals an s electron was worth about −19 mm/s of shift, and a p electron +1.", "The remaining notes are on the crystal's structure and ground state.", "The crystal's relaxation began in space group P321 with 14 atoms in the primitive cell, and ended within 0.03 Å of the higher symmetry of space group P-3m1."]}, "run_times": {"this_property": ["r²SCAN+rVV10 single point with electric field gradients (14 atoms, 100 k-points): 23 s on 4 vCPUs (Intel Xeon).", "r²SCAN+rVV10 single point (14 atoms, 100 k-points): 42 s on 4 vCPUs (Intel Xeon).", "Together these used 4.3 vCPU-minutes."]}}